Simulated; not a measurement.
{"formula": "CsLiCdP2O7", "space_group": "Pmc2_1", "property": "surface energy and band edges", "of": {"face": "(0 0 1)", "terminations": ["2 O, with 2 Cd at 1.02 Å beneath it as cut", "2 O, with 3 O at 0.26 Å beneath it as cut"]}, "method": {"name": "r²SCAN on a slab", "program": "dft"}, "notes": ["The cut breaks 16.2 Cs–O (3.14 to 3.76 Å), 5.9 Cd–O (2.29 to 2.55 Å) and 3.0 Li–O (1.96 Å) bonds per nm², for the two new faces together.", "The slab's two sides differ, so its energy and stress are their means, and any pair of numbers is in the order of the terminations.", "The slab is bare and stoichiometric. A learned potential (PET-OMat) chose its cut.", "The remaining notes are on the crystal's structure and ground state.", "The gap in r²SCAN is typically 20 to 30% too narrow, by our tests."], "caution": "Some of these results are doubtful; see the notes after them.", "values": {"mean_surface_energy_J_per_m2": null, "ionisation_energy_eV": null, "electron_affinity_eV": null}, "structure": {"cell": {"a": 12.69, "b": 5.341, "c": 10.612}, "sites": [["Cs", "2a", 0, 0.0204, 0], ["Cs", "2b", 0.5, 0.4758, 0.2561], ["Li", "4c", 0.25, 0.479, 0.0134], ["Cd", "4c", 0.249, 0.0845, 0.7238], ["P", "4c", 0.1178, 0.4683, 0.2558], ["P", "4c", 0.3817, 0.0122, 0.498], ["O", "2a", 0, 0.4534, 0.8007], ["O", "2b", 0.5, 0.0637, 0.0414], ["O", "4c", 0.1202, 0.1848, 0.2571], ["O", "4c", 0.1379, 0.4106, 0.6278], ["O", "4c", 0.1894, 0.4064, 0.8527], ["O", "4c", 0.3123, 0.1735, 0.0694], ["O", "4c", 0.3594, 0.2746, 0.5469], ["O", "4c", 0.379, 0.0144, 0.8558]], "relaxed_in": "r²SCAN", "starting_structure": "a calculated one from the Materials Cloud three-dimensional crystals database, as copied in the data set Massive Atomic Diversity", "slab": {"atoms": 96, "thickness_A": 21.2, "surface_cell": {"a": 5.34, "b": 12.69, "gamma": 90.0}}}, "ground_state": {"method": "r²SCAN", "program": "dft", "energy_above_hull_meV_per_atom": 0, "magnetic_order": "none"}, "notes_on_the_results": {"notes": ["As cut, the slab has an electric field inside, from a polar cut or from charge that passes between its sides, and it wasn't relaxed. Another termination of this face needn't have one. Such a field tilts a slab's levels, and makes its energy depend on its thickness. So its figures are unreliable, and none is given as a value."], "on_the_method": {"known_error": "None applies, since it gives no value."}}, "run_times": {"this_property": ["The learned potential PET-OMat, first guess at the structure, which DFT may not use (48 atoms): 17 s on 4 vCPUs (AMD EPYC).", "The learned potential PET-OMat, screening and relaxations of candidate slabs, 8 runs: from 11 s (at most 128 atoms) to 24 min (at most 200 atoms, 9 faces) on 16 vCPUs, summing to 63 min.", "r²SCAN relaxation in a fixed cell, 8 runs (cell with vacuum): from 95 s (144 atoms, 2 k-points, 10 steps) to 7.9 min (240 atoms, 4 k-points, 10 steps) on 16 vCPUs, summing to 27 min.", "r²SCAN single point, 26 runs: from 20 s (48 atoms, 24 k-points) to 16 min (240 atoms, 22 k-points, cell with vacuum) on 16 vCPUs, summing to 75 min.", "r²SCAN single point, 3 runs (48 atoms, 20 k-points): 37 to 67 s each on 4 vCPUs, summing to 2.4 min.", "r²SCAN single point with band energies, 4 runs (240 atoms, 4 k-points, bands at 12 k-points, cell with vacuum): 5.7 to 8.1 min each on 16 vCPUs (AMD EPYC), summing to 28 min.", "r²SCAN single point with band energies, 2 runs (48 atoms, bands at 1 k-point): 23 s (8 k-points) and 31 s (12 k-points) on 4 vCPUs (AMD EPYC).", "HSE06 single point with band energies (48 atoms, 8 k-points, bands at 1 k-point): 31 s on 32 vCPUs (AMD EPYC).", "HSE06 single point, 4 runs (144 atoms, 2 k-points, cell with vacuum): 2.9 to 5.2 min each on 16 vCPUs, summing to 17 min.", "Together these used 57 vCPU-hours.", "These runs were for 9 cuts of its faces together."]}}